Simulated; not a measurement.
{"formula": "Cs2RhU3O12", "space_group": "R-3m", "property": "magnetic ordering temperature, exchange couplings and magnons", "method": {"name": "r²SCAN fit to collinear orders' energies, with a classical Monte Carlo", "program": "The DFT code and UppASD 6.0.2", "known_error": "On insulators in our tests, it came within a quarter of the measured ordering temperature for 8 of 17, and was mostly too high."}, "notes": ["These values belong to the calculated collinear order, which may well not be the real one, and another order would have others.", "The couplings are from the energies of collinear orders, with the relaxed crystal held. 6 runs were made, in cells of up to 36 atoms. The k-meshes have 32 to 36 points. The order's distortion, which is averaged out of the structure, is left out of these runs too. It lowers the calculated order, so the model can understate that order's stability and its ordering temperature.", "The Curie–Weiss temperature is much rougher than an ordering temperature, and can have the wrong sign where couplings compete.", "With the same couplings, quantum spins S would have mean-field and Curie–Weiss temperatures (S + 1)/S times as large as these classical ones.", "The values leave out spin–orbit coupling.", "The remaining notes are on the crystal's structure and ground state.", "The magnetic orders were compared without spin–orbit coupling, which is strong on Rh, and can change which is lowest.", "r²SCAN can choose the wrong magnetic order, or give one to a crystal that really has none."], "caution": "Some of these results are doubtful; see the notes after them.", "values": {"neel_temperature_K": null}, "structure": {"cell": {"a": 7.881, "c": 17.955}, "sites": [["Cs", "6c", 0, 0, 0.3717], ["Rh", "3a", 0, 0, 0], ["U", "9d", 0.5, 0, 0.5], ["O", "18h", 0.1192, 0.8808, 0.9386], ["O", "18h", 0.127, 0.873, 0.1949]], "relaxed_in": "r²SCAN", "starting_structure": "a calculated one from the Alexandria database"}, "ground_state": {"method": "r²SCAN", "program": "dft", "energy_above_hull_meV_per_atom": 34, "magnetic_order": "antiferromagnetic"}, "notes_on_the_results": {"notes": ["The fit is too poor for any of the figures below to be given as a value. Such a misfit comes from couplings of more than two spins, from orbitals that are filled differently in different orders, or from longer couplings than could be fitted.", "They are fitted to E = −Σ J e·e over pairs of unit vectors, so a positive J favours parallel spins. There are 2 couplings, out to 7.9 Å, which take in those of longer bonds. Of the couplings, 1 is too small to tell from none, and taken as none. The fit misses the energies by 0.19 meV per spin, where those energies span 1.9 meV per spin. The spins are Rh 1.0 μB, by the orders' net moments.", "The chief couplings in meV, each with the first atom's number of such neighbours and how their spins lie: Rh–Rh +0.41 (6 at 7.88 Å, 67% opposed).", "All of one atom's couplings add up to: Rh −0.82 meV. In such a sum each counts as positive where it favours this order. In the model, parallel spins lie 1.6 meV per spin below this order, with the structure held.", "Cooled in UppASD, the model ends in a spiral or canted state, 1.6 meV per spin below this order. In that state the Rh–Rh pairs at 7.88 Å that are opposed in this order have a mean cosine of +1.00.", "In a classical Monte Carlo (UppASD) the cooled state orders at 4.4 K, against 9.5 K in mean field. That state isn't the collinear order that was calculated. In one direction its order has next to no stiffness, since its layers or chains are hardly coupled or since couplings cancel, and a lone layer or chain of such spins never quite orders. So the Monte Carlo's figure is only an estimate: the temperature at which the order spreads across the finite sample that was simulated, or across one of its layers. Whether and where the real crystal orders would depend on its anisotropy and on quantum fluctuations, which are left out. The Curie–Weiss temperature is +9.5 K for these classical spins.", "The remaining notes are on the crystal's structure and ground state.", "A distortion to a lower symmetry shifts atoms by up to 0.04 Å, which is averaged out in the structure that is given.", "The ground state's band edges weren't searched for again with spin–orbit coupling, so its gap with that may be too wide.", "Without a U, the gap in r²SCAN of a compound with moments on an open d shell can be several times too narrow."]}, "run_times": {"this_property": ["r²SCAN single point, 6 runs (36 atoms, spin-polarised): from 17 s (32 k-points) to 70 s (36 k-points) on 16 vCPUs (Intel Xeon), summing to 3.8 min.", "UppASD, classical Heisenberg Monte Carlo temperature scan with the model's ground state (2 spins and 6 couplings per cell, supercells of some thousands of spins): 26 s on 16 vCPUs (AMD EPYC).", "Together these used 68 vCPU-minutes."]}}